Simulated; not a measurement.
{"formula": "CrTaSe4", "space_group": "P2/m", "property": "altermagnetism and spin splitting", "method": {"name": "r²SCAN+rVV10", "program": "dft", "known_error": "Its classing of a given order agreed with a second analysis for all 137 antiferromagnets in our tests, so it is as sure as the calculated order and structure."}, "notes": ["These values belong to the calculated collinear order, which may well not be the real one, and another order would have others.", "The values leave out spin–orbit coupling.", "The remaining notes are on the crystal's structure and ground state.", "Without a U, r²SCAN+rVV10 can turn an insulating sulfide or selenide with moments into a metal, as r²SCAN did GaV₄S₈ in our tests, though most such metals had no gap in HSE06 either.", "r²SCAN+rVV10 can give a metal moments that are too large, or that the real one lacks, and can choose the wrong order."], "structure": {"cell": {"a": 6.076, "b": 3.547, "c": 6.61, "beta": 107.49}, "sites": [["Cr", "1a", 0, 0, 0], ["Ta", "1e", 0.5, 0.5, 0], ["Se", "2m", 0.2469, 0, 0.7524], ["Se", "2n", 0.2399, 0.5, 0.2399]], "relaxed_in": "r²SCAN+rVV10", "starting_structure": "a calculated one from the Alexandria database"}, "values": {"is_altermagnet": false, "largest_spin_moment_within_a_sphere_μB": 2.78}, "ground_state": {"method": "r²SCAN+rVV10", "program": "dft", "energy_above_hull_meV_per_atom": 0, "magnetic_order": "antiferromagnetic"}, "notes_on_the_results": {"notes": ["In the calculated order, spins are parallel out to 3.55 Å, and opposed in all of the Cr–Cr pairs at 6.08 Å and in all at 6.61 Å. The real crystal's pattern can be another.", "It isn't an altermagnet, since a translation takes one spin's atoms to the other's, which makes the two spins' bands the same at every k-point. None of the orders that were searched is one."]}}